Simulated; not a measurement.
{"reaction": "Ru(hfac)2(CO)2 + H2 → RuH(hfac)(CO)2 + Hhfac", "what": "Exchange of hfac in dicarbonylbis(hexafluoroacetylacetonato)ruthenium with H2, in the gas", "ligands": {"hfac": "hexafluoroacetylacetonato", "CO": "carbonyl"}, "about": "Each species is calculated as one uncharged molecule in vacuum, in its lowest form found, whatever its form in a real solid, liquid or vapour. Molecules are chosen to fill series, and some have never been made.", "series": ["Exchange of X in Ru(CO)2X2 with H2, in the gas"], "method": {"program": "The DFT code, in Gaussian basis sets, with all electrons and scalar relativity (X2C).", "structures": "Shapes, conformers and spins were searched with the learned potential OrbMol-v2. The lowest few of each spin were then relaxed in PBE0-D3(BJ), which also gave the harmonic vibrations. That used x2c-TZVPPall on C and H, and the energies' basis on other atoms.", "energies": "Single points on those structures, each with a search for lower electronic states, in x2c-TZVPPall (quadruple zeta from K on) with added diffuse functions, and with no counterpoise correction. Open shells are unrestricted, and so is a singlet where that lowers it. Each species has the spin that is lowest in ωB97M-V, which is the main method. ωB97M(2) is a double hybrid. Its second-order term can fail badly for a partly filled d shell, above all in the first row.", "thermal_terms": "An ideal gas at 1 bar, of rigid rotors with PBE0-D3(BJ)'s unscaled harmonic vibrations. The entropy of modes under about 100 cm⁻¹ is damped by Grimme's formula. Only one conformer counts, so entropies and free energies of floppy molecules are rough. All the methods share these terms, and the spin–orbit shift.", "charges_and_bond_orders": "Intrinsic charges and spin populations come from the DFT code's own form of intrinsic atomic orbitals, and bond orders are Wiberg–Mayer indices in similar orbitals.", "spin_orbit_coupling": "Its shift is that of self-consistent two-component PBE0, in a triple-zeta basis with spin–orbit core potentials on heavy atoms. A light degenerate radical has its first-order lowering instead, and a free F, Cl or Br atom has its hydride's shift plus that lowering (an atom's from the DFT code's built-in PBE atom)."}, "check_against_measurements": "This reaction counts as unchecked, as the check had too few cases like it. On 30 measured exchange enthalpies (nearly all the mean, per ligand, of replacing all of a centre's halides, methyls or hydrides with HF or water), ωB97M-V is off by a mean of 5 kJ/mol (11%), and passes the marks that were set beforehand.", "check_of_the_search": "Of 139 random reactions that were searched again, with 2.5 times the effort and other random starts, 0 of 263 species and 2 of 32 saddles came out over 4 kJ/mol lower. The largest fall in a barrier was 41 kJ/mol (13%). The reaction enthalpies moved by a mean of 0.1 kJ/mol (0.04%). That leaves out 1 whose repeat hadn't ended.", "products_less_reactants": {"enthalpy_at_298_K_kJ_per_mol": {"ωB97M-V": 76.7, "PBE0-D3(BJ)": 55.2, "r²SCAN-D4": 80.4, "ωB97M(2)": 84.7}, "agreement": "The 4 values agree on its sign. They span 30 kJ/mol, or 38% of ωB97M-V's.", "its_parts_kJ_per_mol": {"ωB97M-V electronic energy": 64.2, "spin–orbit shift": 0.2, "PBE0-D3(BJ) zero-point energy": 19.9, "heating to 298 K": -7.5}, "PBE0-D3(BJ)_entropy_at_298_K_J_per_mol_K": 97, "ωB97M-V_Gibbs_energy_at_1_bar_kJ_per_mol": {"298 K": 48, "500 K": 27, "700 K": 7}, "D3(BJ)_dispersion's_part_of_PBE0's_value_kJ_per_mol": 17.9}, "barrier": {"path": "One step, in the reactant's spin, in which one molecule of the co-reactant binds to the centre, and passes a hydrogen to the leaving ligand's donor atom. No other mechanism was searched, and one may be faster. Oxidative addition followed by reductive elimination, a common path on a centre with d electrons to spare, wasn't searched.", "search": "It's the lowest found in 24 tries with the learned potential OrbMol-v2, refined in ωB97M-V. Only the potential's own saddle, which lies close by, was followed downhill to both sides.", "check_against_measurements": "This kind of step is unchecked, as the check had no such case. A check on 9 measured activation energies (of β-hydride elimination from alkyls of B, Al and Ga, and of the decay of SiH4, Si2H6 and GeH4) missed its marks, as only 5 gave a saddle in PBE0. With ωB97M-V added for such saddles, 9 of the same cases give one, and ωB97M-V is off by a mean of 10 kJ/mol (6.3%), and most on Si2H6, whose saddle lies under its products. Its changes between like molecules are 83% off, and too few are clear for a verdict.", "notes": ["PBE0-D3(BJ) gave no saddle here that could be followed down to both sides, so for this barrier the structures and vibrations of the saddle and the reactants are ωB97M-V's.", "In enthalpy the saddle lies below the separate products, so parting those takes more than this barrier."], "from_the_separate_reactants_to_the_saddle_without_tunnelling": {"enthalpy_at_298_K_kJ_per_mol": {"ωB97M-V": 73.8, "PBE0-D3(BJ)": 64.0, "r²SCAN-D4": 70.8, "ωB97M(2)": 77.5}, "agreement": "The 4 values agree on its sign. They span 13 kJ/mol, or 18% of ωB97M-V's.", "its_parts_kJ_per_mol": {"ωB97M-V electronic energy": 70.3, "spin–orbit shift": 0.1, "ωB97M-V zero-point energy": 10.4, "heating to 298 K": -7.0}, "ωB97M-V_entropy_at_298_K_J_per_mol_K": -119, "ωB97M-V_Gibbs_energy_at_1_bar_kJ_per_mol": {"298 K": 109, "500 K": 135, "700 K": 161}, "D3(BJ)_dispersion's_part_of_PBE0's_value_kJ_per_mol": -11.8}, "saddle_in_ωB97M-V_with_PBE0's_charges_and_orders": {"imaginary_wavenumber_cm⁻¹": 577, "breaking": [{"bond": "H–H", "length_Å": 0.926, "order": 0.45}, {"bond": "Ru–O", "length_Å": 3.142, "order": 0.06}], "forming": [{"bond": "O–H", "length_Å": 1.424, "order": 0.24}, {"bond": "Ru–H", "length_Å": 1.678, "order": 0.36}], "moving_hydrogen's_intrinsic_charge_e": 0.2, "centre's_intrinsic_charge_e": 0.78, "atoms_Å": "Ru 0.000 0.000 0.000; F 0.769 -2.215 4.236; C 1.111 -0.925 4.102; F 2.418 -0.862 3.861; F 0.869 -0.312 5.264; C 0.314 -0.310 2.936; O 0.699 -0.730 1.822; C -0.727 0.569 3.241; C -1.558 1.116 2.274; C -2.753 1.972 2.729; F -3.891 1.313 2.482; F -2.712 2.253 4.035; F -2.784 3.125 2.058; O -1.503 1.004 1.023; H -0.909 0.808 4.273; F -1.792 5.619 0.283; C -1.761 4.741 -0.727; F -2.991 4.252 -0.885; F -1.429 5.409 -1.839; C -0.758 3.589 -0.493; O -0.812 2.710 -1.367; C 0.116 3.705 0.603; C 1.071 2.764 0.930; C 2.124 3.141 1.990; F 2.149 2.222 2.967; F 3.339 3.176 1.431; F 1.897 4.330 2.558; O 1.262 1.601 0.482; H 0.079 4.612 1.180; C -1.133 -1.486 -0.309; O -1.824 -2.363 -0.485; C 1.441 -0.819 -0.948; O 2.302 -1.294 -1.501; H -0.559 0.452 -1.516; H -0.509 1.326 -1.217"}}, "rates": {"method": "Transition-state theory for this one path, with no tunnelling or recrossing, for a free precursor molecule in 100 Pa of the co-reactant. It's capped where the step or its reverse would outrun the collisions of hard spheres 5 Å across. Oxidative addition followed by reductive elimination, a common path on a centre with d electrons to spare, wasn't searched. It's the forward rate alone, in the high-pressure limit, so a small molecule at a reactor's pressure can be far slower, and a surface far faster. The rates aren't checked against measurements, and an error of 10 kJ/mol changes one 8-fold at 300 °C. The methods share their entropies, whose error can be tenfold too, and isn't in the spread.", "200 °C": {"log10_of_the_rate_per_s": {"ωB97M-V": -4.5, "PBE0-D3(BJ)": -3.4, "r²SCAN-D4": -4.2, "ωB97M(2)": -4.9}, "spread_across_methods_in_powers_of_ten": 1.5, "in_ωB97M-V": {"set_by": "the saddle", "ΔH_kJ_per_mol": 71, "log10_of_the_prefactor_of_exp(−ΔH/RT)_per_s": 3.4}}, "300 °C": {"log10_of_the_rate_per_s": {"ωB97M-V": -3.1, "PBE0-D3(BJ)": -2.2, "r²SCAN-D4": -2.8, "ωB97M(2)": -3.4}, "spread_across_methods_in_powers_of_ten": 1.2, "in_ωB97M-V": {"set_by": "the saddle", "ΔH_kJ_per_mol": 70, "log10_of_the_prefactor_of_exp(−ΔH/RT)_per_s": 3.3}}, "400 °C": {"log10_of_the_rate_per_s": {"ωB97M-V": -2.1, "PBE0-D3(BJ)": -1.3, "r²SCAN-D4": -1.9, "ωB97M(2)": -2.4}, "spread_across_methods_in_powers_of_ten": 1.0, "in_ωB97M-V": {"set_by": "the saddle", "ΔH_kJ_per_mol": 70, "log10_of_the_prefactor_of_exp(−ΔH/RT)_per_s": 3.3}}}, "species": [{"species": "Ru(hfac)2(CO)2", "name": "dicarbonylbis(hexafluoroacetylacetonato)ruthenium", "formula": "C12H2F12O6Ru", "spin": "singlet", "spins_tried": ["singlet", "triplet", "quintet"], "starts_relaxed": {"by the learned potential": 46, "by DFT, until clearly higher": 8}, "in_PBE0-D3(BJ)": {"bonds_to_the_centre": [{"ligand": "hfac", "count": 2, "binds": "by 2 of its 2 possible donor atoms", "distances_Å": {"Ru–O": [2.042, 2.065]}, "sum_of_those_bonds'_orders": 0.71, "ligand's_intrinsic_charge_e": -0.5}, {"ligand": "CO", "count": 2, "distances_Å": {"Ru–C": 1.873}, "bond_order": 1.02, "relaxed_force_constant_N_per_m": 298, "ligand's_intrinsic_charge_e": 0.05}], "angles_degrees": {"C–Ru–C": [90], "C–Ru–O": [91, 93, 94, 176], "O–Ru–O": [83, 85, 91, 174]}, "centre's_charge_e": {"intrinsic": 0.91, "Bader": 1.38}, "dipole_moment_D": 0.66, "highest_filled_level_eV": -7.79, "orbital_gap_eV": 4.72, "zero_point_energy_kJ_per_mol": 405.6, "entropy_at_298_K_J_per_mol_K": 782, "strongest_harmonic_infrared_bands_[cm⁻¹,km/mol]": [[1203, 826], [1245, 943], [1284, 822], [2132, 748], [2186, 738]], "atoms_Å": "Ru 0.000 0.000 0.000; F 0.832 -3.707 2.801; C 1.061 -2.506 3.332; F 2.369 -2.272 3.288; F 0.690 -2.544 4.610; C 0.302 -1.434 2.532; O 0.705 -1.364 1.346; C -0.700 -0.713 3.172; C -1.465 0.262 2.544; C -2.543 0.994 3.358; F -3.742 0.785 2.817; F -2.587 0.592 4.627; F -2.303 2.304 3.348; O -1.409 0.661 1.357; H -0.891 -0.922 4.211; F -0.904 4.898 -1.844; C -1.164 3.606 -2.036; F -2.477 3.428 -1.927; F -0.801 3.294 -3.280; C -0.422 2.703 -1.037; O -0.717 1.494 -1.193; C 0.456 3.293 -0.134; C 1.195 2.575 0.799; C 2.130 3.340 1.748; F 1.782 3.103 3.012; F 3.385 2.930 1.576; F 2.095 4.656 1.550; O 1.216 1.338 0.999; H 0.567 4.364 -0.159; C -1.160 -1.244 -0.784; O -1.866 -1.996 -1.257; C 1.324 -0.474 -1.238; O 2.127 -0.761 -1.985"}}, {"species": "H2", "name": "hydrogen", "formula": "H2", "smiles": "[H][H]", "spin": "singlet"}, {"species": "RuH(hfac)(CO)2", "name": "dicarbonyl(hexafluoroacetylacetonato)hydridoruthenium", "formula": "C7H2F6O4Ru", "spin": "singlet", "spins_tried": ["singlet", "triplet", "quintet"], "starts_relaxed": {"by the learned potential": 38, "by DFT, until clearly higher": 6}, "in_PBE0-D3(BJ)": {"bonds_to_the_centre": [{"ligand": "H", "count": 1, "distances_Å": {"Ru–H": 1.536}, "bond_order": 0.88, "relaxed_force_constant_N_per_m": 302, "ligand's_intrinsic_charge_e": 0.01}, {"ligand": "hfac", "count": 1, "binds": "by 2 of its 2 possible donor atoms", "distances_Å": {"Ru–O": [2.061, 2.061]}, "sum_of_those_bonds'_orders": 0.61, "ligand's_intrinsic_charge_e": -0.57}, {"ligand": "CO", "count": 2, "distances_Å": {"Ru–C": 1.853}, "bond_order": 1.1, "relaxed_force_constant_N_per_m": 343, "ligand's_intrinsic_charge_e": 0.0}], "angles_degrees": {"C–Ru–C": [88], "C–Ru–H": [84], "C–Ru–O": [93, 178], "H–Ru–O": [98], "O–Ru–O": [86]}, "centre's_charge_e": {"intrinsic": 0.57, "Bader": 0.96}, "dipole_moment_D": 0.5, "highest_filled_level_eV": -7.83, "orbital_gap_eV": 4.84, "zero_point_energy_kJ_per_mol": 246.9, "entropy_at_298_K_J_per_mol_K": 562, "strongest_harmonic_infrared_bands_[cm⁻¹,km/mol]": [[1203, 488], [1243, 494], [1281, 443], [2102, 920], [2164, 827]], "atoms_Å": "Ru 0.000 0.000 0.000; H -0.020 0.595 -1.416; F 2.679 -3.890 0.056; C 1.902 -3.781 -1.020; F 2.647 -3.329 -2.027; F 1.470 -5.000 -1.342; C 0.749 -2.807 -0.737; O 1.147 -1.661 -0.416; C -0.559 -3.263 -0.846; C -1.643 -2.444 -0.554; C -3.060 -3.032 -0.634; F -3.062 -4.303 -1.034; F -3.801 -2.330 -1.488; F -3.641 -2.976 0.565; O -1.634 -1.240 -0.203; H -0.736 -4.285 -1.135; C -1.057 1.460 0.427; O -1.705 2.366 0.665; C 1.491 1.074 0.233; O 2.404 1.744 0.353"}}, {"species": "Hhfac", "name": "hexafluoroacetylacetone (enol)", "formula": "C5H2F6O2", "smiles": "O=C(/C=C(\\O)C(F)(F)F)C(F)(F)F", "spin": "singlet"}], "run_times": ["search over shapes, conformers and spins, with the learned potential OrbMol-v2, 4 runs (2 to 33 atoms): 10 to 594 s each on 4 vCPUs (AMD EPYC, Intel Xeon).", "PBE0-D3(BJ) relaxations and vibrations, in the DFT code (33 atoms): 2,138 s on 32 vCPUs (AMD EPYC).", "single points in four functionals, with PBE0's charges and bond orders, in the DFT code, 3 runs (33 to 35 atoms): 312 to 419 s each on 32 vCPUs (AMD EPYC).", "PBE0-D3(BJ) relaxations and vibrations, in the DFT code (2 atoms): 3 s on 4 vCPUs (AMD EPYC).", "single points in four functionals, with PBE0's charges and bond orders, in the DFT code, 2 runs (2 atoms): 7 to 10 s each on 4 vCPUs (AMD EPYC).", "PBE0-D3(BJ) relaxations and vibrations, in the DFT code (20 atoms): 858 s on 16 vCPUs (AMD EPYC).", "single points in four functionals, with PBE0's charges and bond orders, in the DFT code (20 atoms): 199 s on 16 vCPUs (AMD EPYC).", "PBE0-D3(BJ) relaxations and vibrations, in the DFT code (15 atoms): 81 s on 8 vCPUs (AMD EPYC).", "single points in four functionals, with PBE0's charges and bond orders, in the DFT code (15 atoms): 58 s on 8 vCPUs (AMD EPYC).", "PBE0 single points without and with spin–orbit coupling, in the DFT code, 3 runs (33 to 35 atoms): 63 to 79 s each on 16 vCPUs (AMD EPYC).", "PBE0 single points without and with spin–orbit coupling, in the DFT code, 2 runs (2 atoms): 3 s each on 4 vCPUs (AMD EPYC).", "PBE0 single points without and with spin–orbit coupling, in the DFT code, 2 runs (15 to 20 atoms): 8 to 37 s each on 8 vCPUs (AMD EPYC).", "search for the saddle point, with the learned potential OrbMol-v2 (35 atoms): 1,157 s on 4 vCPUs (AMD EPYC).", "PBE0-D3(BJ) saddle search and vibrations, in the DFT code (35 atoms): 2,827 s on 32 vCPUs (AMD EPYC).", "ωB97M-V saddle search, relaxations and vibrations, in the DFT code (35 atoms): 180 s on one H200."]}